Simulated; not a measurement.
{"formula": "C13H19NO4", "space_group": "P2_1", "property": "spin–orbit splittings at the band edges", "method": {"name": "r²SCAN with spin–orbit coupling", "program": "dft", "known_error": "In our tests on 11 semiconductors with no atom heavier than tellurium, r²SCAN's split-off energies were typically 5% under the measured ones (in Carrier and Wei, arXiv:cond-mat/0403409), while its gaps are usually too narrow, and its spin splittings have had only one test against measurement (Sakano et al., arXiv:1205.3005)."}, "notes": ["The bands, and so the gap, were made self-consistent with spin–orbit coupling, with no atom moved.", "Coordinates of k are in the reciprocal axes of the conventional cell.", "The remaining notes are on the crystal's structure and ground state.", "In a crystal of molecules, the gap in r²SCAN+rVV10 was typically 35 to 45% narrower than by G₀W₀ in our tests."], "structure": {"cell": {"a": 9.46, "b": 6.056, "c": 10.247, "beta": 92.68}, "sites": [["C", "2a", 0.0573, 0, 0.3198], ["C", "2a", 0.0953, 0.2937, 0.1497], ["C", "2a", 0.1178, 0.0527, 0.1881], ["C", "2a", 0.1827, 0.0326, 0.4206], ["C", "2a", 0.2609, 0.6078, 0.8524], ["C", "2a", 0.2805, 0.7142, 0.9722], ["C", "2a", 0.2959, 0.7133, 0.7374], ["C", "2a", 0.317, 0.0268, 0.3412], ["C", "2a", 0.3344, 0.9287, 0.9788], ["C", "2a", 0.3495, 0.9272, 0.7435], ["C", "2a", 0.3609, 0.045, 0.1077], ["C", "2a", 0.3685, 0.0332, 0.8633], ["C", "2a", 0.4245, 0.8544, 0.3887], ["H", "2a", 0.0185, 0.8254, 0.8611], ["H", "2a", 0.0288, 0.6123, 0.6574], ["H", "2a", 0.0565, 0.2567, 0.6106], ["H", "2a", 0.0639, 0.953, 0.1114], ["H", "2a", 0.0986, 0.5659, 0.2604], ["H", "2a", 0.1405, 0.3248, 0.0547], ["H", "2a", 0.1795, 0.3518, 0.4272], ["H", "2a", 0.1821, 0.9002, 0.4928], ["H", "2a", 0.2171, 0.4422, 0.8475], ["H", "2a", 0.2535, 0.634, 0.0624], ["H", "2a", 0.283, 0.6291, 0.644], ["H", "2a", 0.3213, 0.6031, 0.312], ["H", "2a", 0.3684, 0.19, 0.3493], ["H", "2a", 0.3614, 0.2253, 0.0917], ["H", "2a", 0.3766, 0.0128, 0.6554], ["H", "2a", 0.4108, 0.1997, 0.868], ["H", "2a", 0.468, 0.8981, 0.4858], ["H", "2a", 0.4685, 0.0065, 0.1445], ["H", "2a", 0.5143, 0.8539, 0.3244], ["O", "2a", 0.006, 0.7788, 0.3159], ["O", "2a", 0.1593, 0.436, 0.2464], ["O", "2a", 0.1735, 0.2344, 0.4918], ["O", "2a", 0.3646, 0.6406, 0.3969], ["N", "2a", 0.2653, 0.9791, 0.2068]], "relaxed_in": "r²SCAN+rVV10", "starting_structure": "a measured one from the Crystallography Open Database"}, "values": {"r²SCAN_gap_without_the_coupling_eV": 3.8, "r²SCAN_gap_with_the_coupling_eV": 3.8, "valence_top_at": "near k = (0, 0.33, 0)", "conduction_bottom_at": "near k = (0.5, 0.42, 0)", "valence_spin_splitting_meV": 0, "conduction_spin_splitting_meV": 0}, "ground_state": {"method": "r²SCAN+rVV10", "program": "dft", "energy_above_hull_meV_per_atom": 179, "magnetic_order": "none"}, "notes_on_the_results": {"notes": ["Without the coupling, neither edge is a threefold level that lies clear of the other bands, so no split-off energy is given.", "Spins at the valence edge: the band's two branches lie within 1 meV of each other. The edge lies 0.173 Å⁻¹ from the zone-boundary point k = (0, 0.5, 0), where time reversal makes them meet, and 15 meV higher than the band there. That is more than the splitting, so the edge has been moved by something else, and no linear coefficient describes it.", "Spins at the conduction edge: the band's two branches lie within 1 meV of each other. The edge lies 0.086 Å⁻¹ from the zone-boundary point k = (0.5, 0.5, 0), where time reversal makes them meet, and 20 meV lower than the band there. That is more than the splitting, so the edge has been moved by something else, and no linear coefficient describes it.", "The remaining notes are on the crystal's structure and ground state.", "Its volume ends 5% smaller than in the measured structure from which it began. The calculation leaves out thermal and zero-point expansion."]}, "run_times": {"this_property": ["r²SCAN single point, 2 runs (74 atoms): 18 s (18 k-points) and 28 s (72 k-points) on 16 vCPUs (Intel Xeon).", "r²SCAN single point with band energies, 3 runs (74 atoms, 18 k-points): from 38 s (bands at 15 k-points) to 61 s (bands at 40 k-points) on 16 vCPUs (Intel Xeon), summing to 2.6 min.", "r²SCAN+SOC single point with band energies (74 atoms, 18 k-points, with a search for the band edges over many further k-points): 3.2 min on 16 vCPUs (Intel Xeon).", "Together these used 1.7 vCPU-hours."]}}